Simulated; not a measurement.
{"formula": "Hf2MnSi2", "space_group": "C2/m", "property": "relaxed structure and formation energy", "method": {"name": "r²SCAN", "program": "dft", "known_error": "On magnetic metals in our tests, it missed measured formation enthalpies by 0.08 eV per atom and volumes by 2% on average. Its competing phases and elements may have used one too. Put on one zero, their energies agreed within 0.13 meV per atom in nine of ten, but about one magnetic run in fifty ended in another state."}, "notes": ["A learned potential took the relaxation's first steps, and DFT finished it. No distortion of lower symmetry was looked for, except any that an order of spins or orbitals brings, so the crystal may be unstable against one.", "The values with spin–orbit coupling rest on a further run, with no atom moved and the spins started along c. All the others leave it out.", "The hull is built from a list of measured and predicted phases of these elements, in the same method. Most of those were relaxed by a learned potential and then loosely by DFT, which in a few left the potential's cell as it was.", "In our tests the cohesive energies of 22 transition metals missed by 0.4 eV per atom on average, and a compound carries its elements' errors in proportion.", "The states at the Fermi level are averaged over about 0.1 eV.", "A label such as Hf1 counts that element's sites, in the structure's order.", "The formation energy is relative to hcp Hf, antiferromagnetic δ-Mn (lower in r²SCAN than its usual form) and diamond Si.", "Our list of phases has no other structure of this formula, so none was compared.", "r²SCAN can give a metal moments that are too large, or that the real one lacks, and can choose the wrong order."], "structure": {"cell": {"a": 10.23, "b": 3.796, "c": 9.472, "beta": 118.7}, "sites": [["Hf", "4i", 0.0087, 0, 0.1786], ["Hf", "4i", 0.1935, 0, 0.6066], ["Mn", "4i", 0.2798, 0, 0.1278], ["Si", "4i", 0.3681, 0, 0.9332], ["Si", "4i", 0.4828, 0, 0.617]], "relaxed_in": "r²SCAN", "before_relaxation": {"source": "a calculated one from the Open Quantum Materials Database", "space_group": "C2/m", "cell": {"a": 9.817, "b": 3.889, "c": 9.438, "beta": 118.34}, "sites": [["Hf", "4i", 0.0016, 0, 0.1746], ["Hf", "4i", 0.1893, 0, 0.6047], ["Mn", "4i", 0.2771, 0, 0.1295], ["Si", "4i", 0.3553, 0, 0.9315], ["Si", "4i", 0.4872, 0, 0.6227]]}}, "values": {"formation_energy_eV_per_atom": -0.735, "energy_above_hull_meV_per_atom": 42, "cohesive_energy_eV_per_atom": 5.79, "band_gap_eV": 0.0, "states_at_fermi_level_per_eV_per_atom": 0.53, "unenhanced_sommerfeld_coefficient_mJ_per_K2_per_mol_of_atoms": 1.25, "density_g_per_cm3": 9.64, "volume_Å3_per_atom": 16.13, "magnetic_order": "antiferromagnetic", "kind_of_order_is_decided_in_this_method": true, "net_moment_μB_per_formula_unit": 0.0, "formation_energy_with_spin_orbit_eV_per_atom": -0.737, "band_gap_with_spin_orbit_eV": 0.0, "states_at_fermi_level_with_spin_orbit_per_eV_per_atom": 0.53, "dimensions_of_bonding": 3, "is_polar": false, "nearest_neighbours_Å": {"Mn–Si": 2.32, "Si–Si": 2.37, "Hf–Si": 2.68}, "neighbours": {"Hf1": "6 Si (2 at 2.68, 2 at 2.76 and 2 at 2.80 Å), 4 Mn (2 at 2.87, 1 at 2.98 and 1 at 3.03 Å) and 5 Hf at 3.30 to 3.56 Å [1 more Si at 3.47 Å]", "Hf2": "6 Si (1 at 2.73, 2 at 2.77 and 3 at 2.91 Å), 2 Mn at 3.06 Å and 9 Hf at 3.33 to 3.80 Å", "Mn": "4 Si (2 at 2.32, 1 at 2.41 and 1 at 2.47 Å), 6 Hf at 2.87 to 3.06 Å and 2 Mn at 2.90 Å", "Si1": "3 Mn (2 at 2.32 and 1 at 2.41 Å), 1 Si at 2.37 Å and 5 Hf (1 at 2.73, 2 at 2.76 and 2 at 2.80 Å)", "Si2": "1 Si at 2.40 Å, 1 Mn at 2.47 Å and 7 Hf (2 at 2.68, 2 at 2.77 and 3 at 2.91 Å)"}, "lowest_mixture_of_other_formulas": [{"formula": "HfMnSi", "space_group": "Pnma", "share_of_atoms": 0.6, "formation_energy_eV_per_atom": -0.723, "structure_is_from": "the Materials Project"}, {"formula": "HfSi", "space_group": "Pnma", "share_of_atoms": 0.4, "formation_energy_eV_per_atom": -0.857, "structure_is_from": "the Materials Project"}], "energy_above_that_mixture_meV_per_atom": 42}, "notes_on_the_results": {"notes": ["The relaxed crystal is itself among the listed phases, one from OQMD."]}, "run_times": {"relaxation_and_ground_state": ["The learned potential PET-OMat, first guess at the structure, which DFT may not use (10 atoms): 13 s on 4 vCPUs (AMD EPYC).", "r²SCAN single point, 2 runs (10 atoms): 17 s (64 k-points, spin-polarised) and 21 s (300 k-points, light settings) on 4 vCPUs (AMD EPYC).", "r²SCAN single point, 28 runs (spin-polarised): from 13 s (10 atoms, 384 k-points, light settings) to 93 s (20 atoms, 192 k-points, light settings) on 16 vCPUs, summing to 15 min.", "r²SCAN relaxation, 6 runs: from 20 s (10 atoms, 240 k-points, 8 steps) to 59 s (20 atoms, 128 k-points, spin-polarised, 6 steps) on 16 vCPUs (AMD EPYC), summing to 4.2 min.", "r²SCAN single point with band energies (20 atoms, 270 k-points, bands at 216 k-points, spin-polarised): 90 s on 16 vCPUs (AMD EPYC).", "r²SCAN single point with density of states (20 atoms, 72 k-points, 576-point k-mesh for the density of states, spin-polarised): 46 s on 16 vCPUs (AMD EPYC).", "r²SCAN+SOC single point with density of states (20 atoms, 72 k-points, 576-point k-mesh for the density of states): 21 min on 16 vCPUs (AMD EPYC).", "Together these used 11 vCPU-hours."]}}